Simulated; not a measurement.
{"formula": "LaInGeS4", "space_group": "P2_1", "property": "band gap", "method": {"name": "HSE06, without phonons or spin–orbit coupling, but for the values that name the coupling", "program": "dft", "known_error": "In our tests on 150 semiconductors to which it gave 1 to 4 eV, HSE06 missed the measured gap by 0.3 eV on average, and was up to about 1 eV too narrow in ionic ones."}, "notes": ["HSE06's band edges were sought on its k-mesh, at points where the ground state's bands lie at or near their edges, and where its own levels pointed to a narrower gap. So a place that symmetry doesn't fix is usually taken from those bands, and is only rough.", "Coordinates of k are in the reciprocal axes of the conventional cell."], "caution": "The crystal's structure or ground state is in some doubt; see the notes after the results.", "structure": {"cell": {"a": 6.658, "b": 6.712, "c": 8.517, "beta": 107.42}, "sites": [["La", "2a", 0.2355, 0, 0.0554], ["In", "2a", 0.2801, 0.0933, 0.5676], ["Ge", "2a", 0.2111, 0.5316, 0.8064], ["S", "2a", 0.0244, 0.2744, 0.2364], ["S", "2a", 0.0147, 0.2599, 0.7778], ["S", "2a", 0.4046, 0.5675, 0.0688], ["S", "2a", 0.4103, 0.5181, 0.6423]], "relaxed_in": "r²SCAN+rVV10", "starting_structure": "a calculated one from the Open Quantum Materials Database"}, "values": {"band_gap_eV": 2.17, "gap_type": "indirect", "valence_top_at": "near k = (0, 0.3, 0.5)", "conduction_bottom_at": "zone-boundary point k = (0.5, 0, −0.5)", "least_direct_gap_eV": 2.36, "least_direct_gap_at": "zone-boundary point k = (0, 0, 0.5)", "band_gap_with_spin_orbit_eV": 2.16}, "ground_state": {"method": "r²SCAN+rVV10", "program": "dft", "energy_above_hull_meV_per_atom": 126, "band_gap_eV": 1.71, "magnetic_order": "none"}, "notes_on_the_results": {"notes": ["The gap with spin–orbit coupling is HSE06's, less the 0.01 eV that the coupling takes from the gap in r²SCAN on this structure.", "The remaining notes are on the crystal's structure and ground state.", "The crystal's relaxation moved far from the starting structure."]}, "run_times": {"this_property": ["HSE06 single point with band energies (14 atoms, 24 k-points, bands at 6 k-points): 24 s on 16 vCPUs (AMD EPYC).", "r²SCAN single point (14 atoms, 24 k-points): 12 s on 4 vCPUs (AMD EPYC).", "r²SCAN single point (14 atoms, 120 k-points): 12 s on 16 vCPUs (AMD EPYC).", "r²SCAN single point with band energies, 2 runs (14 atoms, 24 k-points): 17 s (bands at 74 k-points) and 19 s (bands at 85 k-points) on 16 vCPUs (AMD EPYC).", "r²SCAN+SOC single point with band energies (14 atoms, 24 k-points, with a search for the band edges over many further k-points): 66 s on 16 vCPUs (AMD EPYC).", "Together these used 38 vCPU-minutes.", "Of these, the runs added for a study of the band edges with spin–orbit coupling (methods run: r²SCAN, r²SCAN+SOC) used 31 vCPU-minutes.", "A calculation may also rest on runs that weren't added for it."]}}